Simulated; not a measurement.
{"formula": "Na2NiMnO4", "space_group": "P2/m", "property": "magnetic ground state among collinear orders", "method": {"name": "r²SCAN+U (U = 2.4 eV on Ni and 1.7 eV on Mn)", "program": "dft", "known_error": "On oxides and halides with a U in our tests, it told rightly whether a magnet has a net moment or is an antiferromagnet in 158 of 184, missed measured ordered moments by 0.3 μB on average, and gave an order to 10 of 11 that really have none. Its competing phases and elements may have used any of our builds. Put on one zero, their energies agreed within 0.13 meV per atom in nine of ten, but about one magnetic run in fifty ended in another state."}, "notes": ["The moments are spins alone, and a site's is that within a sphere whose radius is about 0.4 of its atom's shortest bond.", "A label such as O1 counts that element's sites, in the structure's order.", "In our tests on oxides, the gap in r²SCAN with a U missed measured ones by 0.5 eV on average, and was about as often too wide as too narrow."], "caution": "Some of these results are doubtful; see the notes after them.", "values": {"magnetic_order": "ferrimagnetic", "kind_of_order_is_decided_in_this_method": false, "net_moment_μB_per_formula_unit": 1.0, "magnetisation_T": 0.14, "site_moments_μB": {"Ni": -1.66, "Mn": 2.68, "O1": -0.08, "O2": -0.09}, "list_of_orders": [{"order": "spins opposed in none of the Ni–Ni pairs at 2.96 Å, none of the Mn–Mn pairs at 2.96 Å, all of the Mn–Ni pairs at 2.98 Å and all of the Ni–Ni pairs at 5.53 Å", "energy_meV_per_magnetic_atom": -33}, {"order": "the ground state's order (spins opposed in none of the Ni–Ni pairs at 2.96 Å, none of the Mn–Mn pairs at 2.96 Å, all of the Mn–Ni pairs at 2.98 Å and none of the Ni–Ni pairs at 5.53 Å)", "energy_meV_per_magnetic_atom": -33}, {"order": "spins opposed in none of the Ni–Ni pairs at 2.96 Å, none of the Mn–Mn pairs at 2.96 Å, half of the Mn–Ni pairs at 2.98 Å and all of the Ni–Ni pairs at 5.53 Å", "energy_meV_per_magnetic_atom": -19.6}, {"order": "spins opposed in all of the Ni–Ni pairs at 2.96 Å, all of the Mn–Mn pairs at 2.96 Å, half of the Mn–Ni pairs at 2.98 Å and none of the Ni–Ni pairs at 5.53 Å", "energy_meV_per_magnetic_atom": -6.7}, {"order": "parallel spins", "energy_meV_per_magnetic_atom": 0}]}, "structure": {"cell": {"a": 5.196, "b": 2.951, "c": 5.518, "beta": 108.16}, "sites": [["Na", "1a", 0, 0, 0], ["Na", "1e", 0.5, 0.5, 0], ["Ni", "1f", 0, 0.5, 0.5], ["Mn", "1g", 0.5, 0, 0.5], ["O", "2m", 0.2557, 0, 0.6964], ["O", "2n", 0.2877, 0.5, 0.3021]], "relaxed_in": "r²SCAN+U (U = 2.4 eV on Ni and 1.7 eV on Mn)", "starting_structure": "a guess, made by putting other elements into another crystal's structure, and relaxing or resizing it with learned potentials"}, "ground_state": {"method": "r²SCAN+U", "program": "dft", "energy_above_hull_meV_per_atom": 20}, "notes_on_the_results": {"notes": ["By their coarse meshes of k-points, the list's energies can be several meV off.", "The crystal lies 20 meV per atom above another structure of this formula, one from our own calculations in space group P2/c.", "The magnetic order is undecided, since the lowest states are too close to rank with confidence. One of them has opposed spins and no net moment, and the values are for another. Spins are parallel out to 2.95 Å, and opposed in all of the Mn–Ni pairs at 2.99 Å.", "No state is clearly lower than this one, of those found from 12 collinear starts. The list's distances and energies, per Ni or Mn atom, are from rougher runs with fewer k-points, on the structure relaxed from parallel spins. With the two compared states relaxed and with the full k-points, this state lies 34 meV per Ni or Mn atom below parallel spins. The gap depends on the order: in r²SCAN+U and on the same k-points, another state, with opposed spins and no net moment, has a gap that is 0.16 eV wider. The list leaves out further states, from −19.5 up."]}}